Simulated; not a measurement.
{"formula": "GdZnInSe3", "space_group": "Cmcm", "property": "orbital make-up of the electronic states", "method": {"name": "r²SCAN+rVV10, with Löwdin's projections of the states", "program": "our DFT code", "known_error": "In our tests on 61 crystals, our DFT code and VASP agreed within 0.05 eV on a centre and 1 point on a share nine times in ten, but another choice of orbitals often changes a share by 10 to 60% of itself, and typically moves a centre by 0.1 eV, or by 0.3 for an early metal's d and 0.7 for a metal's p."}, "notes": ["Our DFT code projects the states on free atoms' orbitals, made orthogonal by Löwdin's method, and our own script averages over energy, so counts and shares are approximate.", "A shell's centre is the mean energy of the middle 80% of its filled states, over all its element's atoms, and its marks are the means around their 10% and 90% points. Its count includes its share of the bonds, so a formally empty shell has one too.", "In our tests against measurement (in arXiv:1505.05245 and arXiv:2007.11150), r²SCAN put the d states of Zn and Cd 1.6 to 3.2 eV too high.", "r²SCAN puts Gd's filled 4f states about 3 eV too high, and its empty ones too low.", "Energies are from the valence-band top, and states are counted down to −12 eV, or −17 for Gd 5d, Zn 3d, In 5s, In 5p and Se 4p. A shell may have gaps between its marks, so its centre is a mean and needn't be a level. Weight in a distant band can pull a mark far out, and the centre too.", "The shares of the highest filled and the lowest empty state are means over any states that are degenerate with them. Those within 0.3 eV can differ, since a flatter band nearby can outweigh that state.", "The rest of the states lies in shells that aren't named, such as most elements' outer s, or in no orbital, as between the atoms. Most metals' empty p shells aren't projected on, so their neighbours' counts and shares take in part of that weight.", "The d shell of Gd is wide enough to take in part of the neighbours' states, so its weight in the filled states can be too high.", "These states are calculated without spin–orbit coupling, which would split Gd 4f, In 5p and Se 4p.", "The remaining notes are on the crystal's structure and ground state.", "The gap in r²SCAN+rVV10 is typically 20 to 30% too narrow, by our tests.", "r²SCAN+rVV10 can choose the wrong magnetic order, or give one to a crystal that really has none."], "structure": {"cell": {"a": 4.093, "b": 14.25, "c": 10.911}, "sites": [["Gd", "4a", 0, 0, 0], ["Zn", "4c", 0, 0.4624, 0.25], ["In", "4c", 0, 0.7511, 0.25], ["Se", "4c", 0, 0.0679, 0.25], ["Se", "8f", 0, 0.3666, 0.0653]], "relaxed_in": "r²SCAN+rVV10", "starting_structure": "a calculated one from the Open Quantum Materials Database"}, "values": {"filled_shells": {"Gd 5d": {"electrons_per_atom": 1.9, "centre_eV": null, "lower_mark_eV": null, "upper_mark_eV": -1.4}, "Gd 4f": {"electrons_per_atom": 7.1, "centre_eV": -5.08, "lower_mark_eV": -5.2, "upper_mark_eV": -5.0}, "Zn 3d": {"electrons_per_atom": 10.0, "centre_eV": -7.18, "lower_mark_eV": -7.3, "upper_mark_eV": -7.0}, "In 5s": {"electrons_per_atom": 1.9, "centre_eV": -3.01, "lower_mark_eV": -5.3, "upper_mark_eV": -0.6}, "In 5p": {"electrons_per_atom": 0.9, "centre_eV": null, "lower_mark_eV": null, "upper_mark_eV": -1.8}, "Se 4p": {"electrons_per_atom": 4.7, "centre_eV": -2.62, "lower_mark_eV": -4.9, "upper_mark_eV": -1.2}}, "shares_within_0.3_eV_of_the_valence_band_top_percent": {"Se 4p": 58, "In 5s": 30, "Gd 5d": 3, "Gd 4f": 3, "In 5p": 1, "Zn 3d": 1, "the rest": 5}, "shares_within_0.3_eV_of_the_conduction_band_bottom_percent": {"Gd 4f": 84, "Gd 5d": 7, "In 5p": 3, "Se 4p": 2, "the rest": 4}, "shares_of_the_highest_filled_state_percent": {"Se 4p": 61, "In 5s": 28, "Gd 4f": 4, "Zn 3d": 1, "In 5p": 1, "the rest": 5}, "shares_of_the_lowest_empty_state_percent": {"Gd 4f": 45, "In 5p": 18, "Se 4p": 6, "Gd 5d": 1, "In 5s": 1, "the rest": 28}}, "ground_state": {"method": "r²SCAN+rVV10", "program": "our DFT code", "energy_above_hull_meV_per_atom": 73, "magnetic_order": "antiferromagnetic"}, "notes_on_the_results": {"notes": ["Part of Gd 5d lies far down, among the s bands, which pull its lower mark down to −12.0 eV, and can pull its centre too, which comes out at −3.80 eV, so neither is given as a value.", "Part of In 5p lies far down, among the s bands, which pull its lower mark down to −12.9 eV, and can pull its centre too, which comes out at −4.71 eV, so neither is given as a value."]}, "run_times": {"this_property": ["Our DFT code, r²SCAN+rVV10 single point with density of states (24 atoms, 48 k-points, 280-point k-mesh for the density of states, spin-polarised): 3.4 min on 16 vCPUs (Intel Xeon)."]}}